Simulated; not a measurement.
{"formula": "Gd2Zn17", "space_group": "R-3m", "property": "altermagnetism and spin splitting", "method": {"name": "r²SCAN", "program": "dft", "known_error": "Its classing of a given order agreed with a second analysis for all 137 antiferromagnets in our tests, so it is as sure as the calculated order and structure."}, "notes": ["The remaining notes are on the crystal's structure and ground state.", "r²SCAN can choose the wrong magnetic order in a metal."], "structure": {"cell": {"a": 8.877, "c": 12.995}, "sites": [["Gd", "6c", 0, 0, 0.3357], ["Zn", "6c", 0, 0, 0.099], ["Zn", "9d", 0.5, 0, 0.5], ["Zn", "18f", 0.2945, 0, 0], ["Zn", "18h", 0.1628, 0.8372, 0.4868]], "relaxed_in": "r²SCAN", "starting_structure": "a measured one from the Crystallography Open Database"}, "values": {"is_altermagnet": false, "largest_spin_moment_within_a_sphere_μB": 7.14}, "ground_state": {"method": "r²SCAN", "program": "dft", "energy_above_hull_meV_per_atom": 0, "magnetic_order": "antiferromagnetic"}, "notes_on_the_results": {"notes": ["In the calculated order, spins are opposed in all of the Gd–Gd pairs at 4.27 Å and in 1/3 at 5.13 Å. The real crystal's pattern can be another.", "It isn't an altermagnet, since a translation takes one spin's atoms to the other's, which makes the two spins' bands the same at every k-point. None of the orders that were searched is one."]}}